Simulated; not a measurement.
{"material": "amorphous Ge₁₂Se₈₈", "nominal_atomic_percent": {"Ge": 12.0, "Se": 88.0}, "how_its_cells_were_made": "A learned potential (a NEP) cooled 6 melts of about 100 atoms (starting temperature 1200 K) at 0.7 K/ps, under 0.3 GPa, and another, PET-MAD, annealed them. VASP, in r²SCAN+rVV10 without spin, then relaxed each glass's atoms and volume at 0 K. The melts were cooled under a load, which was chosen to bring six trial glasses near their measured densities. So fast a quench leaves more disorder than a real glass has, and the composition may really crystallise or unmix.", "cell": "Number 1 of 6. One cell's values scatter about the glass's.", "atoms_in_the_cell": {"Ge": 12, "Se": 88}, "structure": {"method": "A learned potential's quench, last relaxed in r²SCAN+rVV10 by our DFT code.", "cubic_cell_side_angstrom": 14.574, "positions_angstrom": {"Ge": [[0.37, 13.0, 9.58], [6.58, 9.33, 8.55], [7.05, 4.03, 13.12], [1.91, 5.53, 1.92], [11.08, 5.82, 14.42], [1.65, 2.06, 1.01], [8.67, 11.87, 2.1], [0.7, 11.01, 4.08], [7.47, 1.43, 10.97], [12.5, 8.29, 1.98], [6.47, 11.29, 14.09], [12.1, 10.87, 9.67]], "Se": [[6.16, 11.64, 8.5], [12.06, 7.91, 7.1], [3.18, 5.15, 3.96], [4.49, 11.11, 6.76], [0.72, 6.32, 6.32], [1.66, 1.92, 3.39], [9.78, 10.8, 0.24], [2.47, 7.74, 1.15], [0.05, 12.11, 11.75], [6.13, 2.27, 9.19], [4.8, 7.4, 1.18], [8.77, 3.3, 11.65], [3.82, 10.24, 12.0], [13.17, 10.15, 4.88], [5.47, 7.76, 3.41], [7.12, 11.68, 11.78], [4.64, 13.97, 11.82], [11.97, 3.53, 10.45], [10.98, 14.54, 1.69], [12.26, 12.26, 11.62], [12.55, 8.57, 10.3], [2.69, 0.56, 12.43], [13.9, 1.86, 0.47], [8.15, 0.4, 6.62], [14.56, 13.11, 1.03], [3.93, 1.57, 3.74], [4.85, 3.43, 12.32], [13.51, 13.93, 4.07], [2.74, 12.89, 9.29], [12.6, 4.68, 8.53], [2.7, 10.68, 8.53], [13.99, 7.36, 3.6], [6.83, 12.98, 1.14], [14.37, 0.74, 9.35], [2.02, 5.31, 8.03], [9.11, 12.97, 12.05], [1.06, 13.22, 4.88], [10.94, 3.55, 0.57], [8.93, 3.81, 1.77], [13.24, 6.36, 13.57], [7.27, 2.69, 0.56], [14.11, 1.54, 12.72], [10.49, 7.08, 1.76], [2.41, 9.46, 4.78], [10.77, 7.66, 9.13], [9.37, 10.75, 6.75], [10.81, 5.11, 5.13], [9.86, 11.29, 8.98], [12.22, 13.03, 0.42], [3.64, 3.83, 7.23], [4.57, 8.06, 11.92], [14.19, 5.28, 2.48], [8.24, 10.18, 3.72], [11.86, 10.38, 2.94], [7.85, 9.43, 0.11], [4.15, 10.95, 14.24], [6.36, 0.58, 12.92], [8.21, 8.68, 6.92], [2.52, 4.09, 0.14], [6.03, 0.52, 7.6], [3.82, 5.01, 10.88], [7.99, 1.68, 4.64], [2.6, 1.72, 7.12], [2.66, 6.56, 12.16], [2.83, 0.16, 0.22], [4.16, 13.08, 5.79], [7.42, 3.83, 5.43], [12.29, 2.34, 5.58], [12.28, 0.03, 5.96], [10.67, 7.45, 5.3], [13.42, 8.59, 14.38], [9.93, 13.35, 3.44], [13.86, 3.32, 7.05], [7.35, 6.22, 9.95], [1.94, 1.63, 9.43], [6.32, 6.28, 7.8], [4.83, 3.75, 3.17], [13.89, 3.73, 11.85], [4.67, 7.93, 8.12], [7.52, 6.31, 13.59], [8.92, 14.31, 10.13], [1.24, 8.6, 6.66], [0.74, 10.98, 1.67], [9.27, 4.39, 6.75], [5.89, 10.04, 3.72], [13.63, 11.74, 8.06], [7.47, 8.54, 10.62], [9.66, 6.47, 12.63]]}}, "density": {"method": "The volume that VASP's r²SCAN+rVV10 gave after the learned potential's quench.", "known_error": "It was about 4% under the measured density in 32 chalcogenide glasses and films.", "g_per_cm3": 4.2}, "thermal_conductivity": {"method": "Calculated by the harmonic theory of Allen and Feldman, in r²SCAN+rVV10 without spin, by our plane-wave PAW DFT code. That relaxed the cell's atoms again at its volume, to 0.003 eV/Å, and found its force constants by perturbation theory, at 300 eV and Γ. They were interpolated to 4×4×4 wavevectors, with the long-ranged forces of the Born charges. A mode's diffusivity sums its couplings to the others by the heat flux, and we gave that sum's delta function a Gaussian's standard deviation of 0.36 meV, which is four spacings of the lower half of the modes. The modes have Bose–Einstein statistics, and the structure is frozen at every temperature. Anharmonicity, the long free paths of sound waves, any electrons' heat and a film's interfaces are left out.", "known_error": "It usually reads low, and it failed its check on changes. For about 35 chalcogenide glasses and films at room temperature, it gave a median of about 0.75 of the measured value, and 0.6 to 1.15 for eight in ten. Most bulk selenides read about 0.7, as did Ge₂Sb₂Te₅, the best-measured film, while one laboratory's films and two Te-rich glasses mostly read high. It followed the changes among bulk Ge–Ga–Se glasses, but among like tellurides it did worse than assuming none. Other temperatures are unchecked, and many such glasses soften or crystallise below 600 K.", "at_300_k_w_per_m_k": 0.128, "along_x_y_and_z_at_300_k_w_per_m_k": [0.128, 0.152, 0.103], "by_temperature_w_per_m_k": {"100 K": 0.118, "150 K": 0.123, "200 K": 0.126, "250 K": 0.127, "300 K": 0.128, "400 K": 0.128, "500 K": 0.129, "600 K": 0.129}}, "dielectric_response": {"method": "Perturbation theory in r²SCAN+rVV10 by our DFT code, on one shifted k-point, with the ions' part from the harmonic modes at Γ. One soft mode can dominate that part in a cell.", "known_error": "These weren't checked against measurements, and defect levels in a quenched cell's gap can inflate them. In 99 chalcogenide cells the electronic constant was a median 6% above that of a method in VASP, and the static one 9%.", "electronic_dielectric_constant": 6.8, "static_dielectric_constant": 8.47, "mean_born_charges_e": {"Ge": 2.35, "Se": -0.32}}, "run_times": ["r²SCAN+rVV10 relaxation, perturbation theory with a field and Allen–Feldman sums in our DFT code (100 atoms): 1,268 s on 16 vCPUs (AMD EPYC)."]}